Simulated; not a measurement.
{"formula": "SrMnGe3", "space_group": "P6_3/mmc", "property": "Bader charges", "method": {"name": "r²SCAN, with Bader's analysis of the density", "program": "our DFT code", "known_error": "In our tests on over 100 crystals, our DFT code's and VASP's mean charges of an element differed by 0.01 e in the median, and by about 0.3 e at most, in perchlorates, where our DFT code's match a calculation with all the electrons."}, "notes": ["A Bader charge is not an oxidation state: in a salt it's usually smaller, and in an alloy it also counts how the atoms share the space.", "Our own script averages the atoms' charges, and gives any maximum of the density on a bond between two like atoms of a non-metal or metalloid to those atoms.", "Electrons between the atoms, as in an electride, count as an atom's unless the density has a maximum there.", "The remaining notes are on the crystal's structure and ground state.", "r²SCAN can give a metal moments that are too large, or that the real one lacks, and can choose the wrong order."], "values": {"mean_charges_e": {"Sr": 1.34, "Mn": 0.52, "Ge": -0.62}, "mean_basin_volumes_Å3": {"Sr": 17.5, "Mn": 12.9, "Ge": 22.9}}, "structure": {"cell": {"a": 6.211, "c": 5.935}, "sites": [["Sr", "2c", "1/3", "2/3", 0.25], ["Mn", "2a", 0, 0, 0], ["Ge", "6h", 0.8055, 0.611, 0.25]], "relaxed_in": "r²SCAN", "starting_structure": "a calculated one from the Alexandria database"}, "ground_state": {"method": "r²SCAN", "program": "our DFT code", "energy_above_hull_meV_per_atom": 93, "magnetic_order": "ferromagnetic"}, "run_times": {"this_property": ["Our DFT code, r²SCAN single point with Bader charges (10 atoms, 576 k-points, spin-polarised): 29 s on 16 vCPUs (AMD EPYC)."]}}